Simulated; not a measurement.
{"formula": "Ca2AgBiS4", "space_group": "Fmm2", "property": "band gap", "method": {"name": "HSE06, without phonons or spin–orbit coupling, but for the values that name the coupling", "program": "dft", "known_error": "In our tests on 56 compounds of Tl, Pb or Bi, HSE06 without spin–orbit coupling missed the measured gap by 0.5 eV on average, and was usually too wide."}, "notes": ["The change that spin–orbit coupling makes to the gap is from HSE06 made self-consistent with it.", "The gap with the coupling is the one to compare with measurement.", "In our tests on 16 gaps under 4 eV, HSE06 with the coupling was 0.2 eV narrower than measured on average, and it can be 1 eV narrower in an ionic crystal.", "Coordinates of k are in the reciprocal axes of the conventional cell.", "The remaining notes are on the crystal's structure and ground state.", "The ground state's two gaps alone don't show whether spin–orbit coupling has inverted the bands."], "structure": {"cell": {"a": 8.003, "b": 11.466, "c": 8.03}, "sites": [["Ag", "4a", 0, 0, 0], ["Ca", "8b", 0.25, 0.25, 0.2178], ["Bi", "4a", 0, 0, 0.4846], ["S", "8c", 0, 0.2459, 0.4687], ["S", "8d", 0.2394, 0, 0.7117]], "relaxed_in": "r²SCAN", "starting_structure": "a calculated one from the Alexandria database"}, "values": {"band_gap_eV": 1.31, "gap_type": "indirect", "valence_top_at": "zone-boundary point k = (0, 0, 1)", "conduction_bottom_at": "zone-boundary point k = (1, 0, 0)", "least_direct_gap_eV": 1.4, "least_direct_gap_at": "zone-boundary point k = (0, 0, 1)", "band_gap_with_spin_orbit_eV": 0.59, "least_direct_gap_with_spin_orbit_eV": 0.66}, "ground_state": {"method": "r²SCAN", "program": "dft", "energy_above_hull_meV_per_atom": 13, "band_gap_eV": 0.94, "band_gap_with_spin_orbit_eV": 0.26, "magnetic_order": "none"}, "run_times": {"this_property": ["HSE06 single point with band energies (8 atoms, 75 k-points, bands at 8 k-points): 35 s on 16 vCPUs (AMD EPYC).", "HSE06 single point (8 atoms, 75 k-points): 95 s on 16 vCPUs (AMD EPYC).", "HSE06+SOC single point with band energies, 2 runs (8 atoms, 75 k-points, bands at 4 k-points): 3.4 to 3.6 min each on 16 vCPUs (AMD EPYC).", "Together these used 2.4 vCPU-hours."]}}